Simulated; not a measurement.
{"formula": "CaCo3(CO3)4", "space_group": "P1", "property": "Bader charges", "method": {"name": "r²SCAN+U (U = 2.3 eV on Co), with Bader's analysis of the density", "program": "our DFT code", "known_error": "In our tests on over 100 crystals, our DFT code's and VASP's mean charges of an element differed by 0.01 e in the median, and by about 0.3 e at most, in perchlorates, where our DFT code's match a calculation with all the electrons."}, "notes": ["A Bader charge is not an oxidation state: in a salt it's usually smaller, and in an alloy it also counts how the atoms share the space.", "Our own script averages the atoms' charges, and gives any maximum of the density on a bond between two like atoms of a non-metal or metalloid to those atoms.", "The remaining notes are on the crystal's structure and ground state.", "In our tests on oxides, the gap in r²SCAN with a U missed measured ones by 0.5 eV on average, and was about as often too wide as too narrow.", "r²SCAN+U can choose the wrong magnetic order, or give one to a crystal that really has none.", "With a U, an order of the d orbitals can distort a crystal far more than it really does."], "caution": "The crystal's structure or ground state is in some doubt; see the notes after the results.", "structure": {"cell": {"a": 6.097, "b": 6.099, "c": 6.099, "alpha": 102.13, "beta": 102.98, "gamma": 103.73}, "sites": [["Ca", "1a", 0, 0, 0], ["Co", "1a", 0.4586, 0.0072, 0.5389], ["Co", "1a", 0.5341, 0.4643, 0.9921], ["Co", "1a", 0.993, 0.5451, 0.4528], ["C", "1a", 0.0398, 0.5043, 0.9533], ["C", "1a", 0.4959, 0.5068, 0.4949], ["C", "1a", 0.4958, 0.9615, 0.0381], ["C", "1a", 0.9527, 0.0473, 0.4951], ["O", "1a", 0.0276, 0.6263, 0.8061], ["O", "1a", 0.0863, 0.912, 0.4891], ["O", "1a", 0.1827, 0.3816, 0.9748], ["O", "1a", 0.3616, 0.64, 0.4964], ["O", "1a", 0.3785, 0.9779, 0.1873], ["O", "1a", 0.4901, 0.0962, 0.9011], ["O", "1a", 0.4976, 0.3708, 0.6302], ["O", "1a", 0.6169, 0.8173, 0.0183], ["O", "1a", 0.6291, 0.5092, 0.3589], ["O", "1a", 0.8118, 0.0292, 0.622], ["O", "1a", 0.9027, 0.5081, 0.0864], ["O", "1a", 0.9663, 0.1936, 0.3721]], "relaxed_in": "r²SCAN+U (U = 2.3 eV on Co)", "starting_structure": "a calculated one from the Alexandria database"}, "values": {"mean_charges_e": {"Ca": 1.67, "Co": 1.5, "C": 2.39, "O": -1.31}, "mean_basin_volumes_Å3": {"Ca": 12.1, "Co": 9.3, "C": 2.9, "O": 12.9}}, "ground_state": {"method": "r²SCAN+U", "program": "our DFT code", "energy_above_hull_meV_per_atom": 23, "magnetic_order": "antiferromagnetic", "kind_of_order_is_decided_in_this_method": false}, "notes_on_the_results": {"notes": ["The remaining notes are on the crystal's structure and ground state.", "The crystal's relaxation began in space group R32 with 20 atoms in the primitive cell, and didn't keep that symmetry.", "The magnetic order is undecided, since the lowest states are too close to rank with confidence.", "The gap depends on the order: in r²SCAN+U and on the same k-points, another state, with a net moment of 3.0 μB per formula unit, has a gap that is 0.16 eV narrower."]}, "run_times": {"this_property": ["Our DFT code, r²SCAN+U single point with Bader charges (40 atoms, 108 k-points, spin-polarised): 4.6 min on 16 vCPUs (AMD EPYC)."]}}